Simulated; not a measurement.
{"material": "HfO2 with Si on 6.25% of the cation sites, as a (001) film at +1% biaxial strain", "series": ["Fluorite oxides with 2 Si on cation sites, in a cell of 32 formula units, as a (001) film at +1% strain: the host changes", "HfO2 with 2 Si on cation sites, in a cell of 32 formula units, as a (001) film: the strain changes", "HfO2 with 2 X on cation sites, in a cell of 32 formula units, as a (001) film at +1% strain: the element X changes"], "method": "Plane-wave PAW DFT in our DFT code, with static nuclei, in a neutral periodic cell of 32 formula units, Hf30Si2O64. Structures were searched with the learned potential PET-MAD, which also proposed the steps, and relaxed on r²SCAN+rVV10's forces at the k-point (¼, ¼, ¼). Values in r²SCAN, PBEsol and LDA are each relaxed again in that functional, on its own lattice, and HSE06's are single points on the r²SCAN+rVV10 structures. Energies, gaps and charges are taken on four k-points that include Γ, after a search for lower electronic states, which also tries spin in the main method, and in the others if the gap is narrow. A gap is between the last filled and the first empty level there, a defect's included. The smooth cutoff is centred at 570 eV, or 510 eV in HSE06. The film is a bulk cell with no surfaces, whose plane is held at this strain from the same composition's stress-free polar phase (positive is tensile). It can stretch and shear out of that plane. The polar phase's long axis is a, its polar and spacer layers alternate along b, and its polar axis is c. Space groups are those of the pure oxides. Each phase was tested for a plateau by relaxing its atoms further, towards 0.001 eV/Å, and then its cell if they moved, and any fall of over 0.5 meV per formula unit was kept. The cations are in one fixed quasi-random arrangement. Coordinations are Hoppe's effective ones, with their weighted bond lengths. The search for the tetragonal phase leans against forms in which Hf and Zr lose their eighth bond, and of two searches for a sevenfold phase, one that keeps it whole is preferred to one that half collapses. Each rival phase is clamped to the same plane, in the lowest of the orientations that fit it best. The polar phase has the film's named orientation, and is listed again in its own lowest one, which is the fair match for its rivals. Lattices are in the first one's axes. The orientations that are tried follow the pure phase's shape and symmetry, so with dopants or vacancies an untried one can lie lower. The other methods keep the main one's orientations, which needn't be their lowest, as the functionals differ in how far they favour a denser one. A phase that wasn't found may last in an orientation that fits less well. Two cells' levels are lined up by the mean electrostatic potential at their O atoms. There is no vibrational, surface or interface energy.", "known_errors": ["The checks against measurements give mean differences, for r²SCAN+rVV10 unless another method is named. Our marks were set beforehand. A value's is in brackets, and changes between compositions or stresses have to be within 50% of their size, with 80% going the right way.", "The polar phase's lattice constants, against measured ones of HfO2 with Ce, Y or Zr and of ZrO2: 0.6% off on 16 values (mark 1%). This met our marks.", "The HSE06 gap, against a film of Hf0.5Zr0.5O2: 6% too high on 1 value (mark 10%). This met our marks.", "The tetragonal phase's energy over the monoclinic's at 0 K, against the heats of that change in hot HfO2 and ZrO2: 28% too high on 2 values (mark 30%); the change is 98% off. This missed our marks.", "Whether the dopants with which one lab found a high remanent polarisation (Y, La, Sr, Ba, Nd, Sm and Er) favour polar over monoclinic HfO2, at 6.25%, more than those with a low one (Al, Ga, In, Mg, Co and Ni): 42 of 42 pairs go the right way. This met our marks. The order within either group wasn't tested.", "Which way HfO2's phases move with more Y, Sr, Ba, Mg or Ce, against experiment: 5 of 6 go the right way. This met our marks. The wrong one is Mg's.", "Other dopants weren't checked, nor the effects of vacancies or strain.", "VASP's r²SCAN+rVV10 differs by 6% on 23 energies (of 36 meV per formula unit on average).", "In undoped crystals, on 33 energies (of 47 meV per formula unit on average), the differences from the RPA are 6% for r²SCAN+rVV10, 33% for r²SCAN, 13% for PBEsol, 35% for LDA and 50% for HSE06.", "A doped cell's stress-free phases are searched twice, the second time harder. So a lower form may remain.", "Another quasi-random arrangement of the dopants changed 84 energies between phases by 24% on average, and 28 meV per formula unit at most."], "doubts": ["Some of these results are doubtful; see the notes after them."], "lowest_of_these": {"r²SCAN+rVV10": "monoclinic", "PBEsol": "monoclinic", "LDA": "monoclinic"}, "phases": {"polar orthorhombic (Pca2₁)": {"search": "PET-MAD relaxed 25 starts, of which 25 kept this phase, and r²SCAN+rVV10 refined 4.", "r²SCAN+rVV10": {"a_b_c_A": [5.323, 5.037, 4.996], "angles_deg": [90.4, 89.2, 90.0], "volume_per_cation_site_A3": 33.49, "by_element": {"Si": {"coordination": 4.9, "bond_A": 1.758, "bader_charge_e": 3.3}, "Hf": {"coordination": 6.3, "bond_A": 2.117, "bader_charge_e": 2.73}, "O": {"coordination": 3.0, "bond_A": 2.074, "bader_charge_e": -1.38}}, "mean_anion_shifts_from_fluorite_A": {"tetragonal_along_a": 0.402, "polar_along_c": 0.187, "antipolar_along_c": 0.235}, "mean_stress_in_the_plane_GPa": 3.6, "rms_shift_from_the_pure_phase_A": 0.24}, "PBEsol": {"a_b_c_A": [5.317, 5.038, 4.994], "angles_deg": [90.5, 89.1, 90.0]}, "LDA": {"a_b_c_A": [5.259, 4.998, 4.949], "angles_deg": [90.6, 89.2, 90.0]}, "gap_eV": {"r²SCAN+rVV10": 4.9, "PBEsol": 4.33, "LDA": 4.3}}, "monoclinic (P2₁/c)": {"search": "PET-MAD relaxed 18 starts, of which 18 kept this phase, and r²SCAN+rVV10 refined 3.", "r²SCAN+rVV10": {"a_b_c_A": [5.323, 5.037, 5.127], "angles_deg": [90.2, 99.5, 90.0], "volume_per_cation_site_A3": 33.89, "by_element": {"Si": {"coordination": 4.5, "bond_A": 1.727, "bader_charge_e": 3.29}, "Hf": {"coordination": 6.5, "bond_A": 2.111, "bader_charge_e": 2.72}, "O": {"coordination": 3.1, "bond_A": 2.068, "bader_charge_e": -1.38}}, "mean_stress_in_the_plane_GPa": -2.2}, "r²SCAN": {"a_b_c_A": [5.351, 5.047, 5.141], "angles_deg": [90.3, 99.6, 90.0]}, "PBEsol": {"a_b_c_A": [5.317, 5.038, 5.129], "angles_deg": [90.2, 99.8, 90.0]}, "LDA": {"a_b_c_A": [5.259, 4.998, 5.087], "angles_deg": [90.2, 99.8, 90.0]}, "gap_eV": {"r²SCAN+rVV10": 4.78, "r²SCAN": 4.83, "PBEsol": 4.08, "LDA": 4.0}}, "antipolar orthorhombic (Pbca)": {"search": "PET-MAD relaxed 26 starts, of which 26 kept this phase, and r²SCAN+rVV10 refined 4.", "r²SCAN+rVV10": {"a_b_c_A": [5.323, 5.037, 4.929], "angles_deg": [89.9, 89.5, 90.0], "volume_per_cation_site_A3": 33.04, "by_element": {"Si": {"coordination": 4.3, "bond_A": 1.726, "bader_charge_e": 3.26}, "Hf": {"coordination": 6.7, "bond_A": 2.138, "bader_charge_e": 2.73}, "O": {"coordination": 3.1, "bond_A": 2.087, "bader_charge_e": -1.38}}, "mean_stress_in_the_plane_GPa": 4.8}, "r²SCAN": {"a_b_c_A": [5.351, 5.047, 4.942], "angles_deg": [89.9, 89.5, 90.0]}, "PBEsol": {"a_b_c_A": [5.317, 5.038, 4.929], "angles_deg": [89.9, 89.5, 90.0]}, "LDA": {"a_b_c_A": [5.259, 4.998, 4.886], "angles_deg": [89.9, 89.6, 90.0]}, "gap_eV": {"r²SCAN+rVV10": 4.39, "r²SCAN": 4.4, "PBEsol": 3.79, "LDA": 3.75}}, "tetragonal (P4₂/nmc)": {"search": "PET-MAD relaxed 25 starts, of which 24 kept this phase, and r²SCAN+rVV10 refined 2.", "r²SCAN+rVV10": {"a_b_c_A": [5.323, 5.037, 5.01], "angles_deg": [89.7, 85.5, 90.0], "volume_per_cation_site_A3": 33.48, "by_element": {"Si": {"coordination": 4.0, "bond_A": 1.668, "bader_charge_e": 3.31}, "Hf": {"coordination": 6.3, "bond_A": 2.118, "bader_charge_e": 2.73}, "O": {"coordination": 2.9, "bond_A": 2.063, "bader_charge_e": -1.38}}, "mean_stress_in_the_plane_GPa": 2.6, "rms_shift_from_the_pure_phase_A": 0.3, "share_of_Hf_and_Zr_with_eight_bonds_of_those_that_vacancies_allow": 0.3}, "r²SCAN": {"a_b_c_A": [5.351, 5.047, 5.029], "angles_deg": [89.9, 84.8, 90.0]}, "PBEsol": {"a_b_c_A": [5.317, 5.038, 5.017], "angles_deg": [89.9, 84.7, 90.0]}, "LDA": {"a_b_c_A": [5.259, 4.998, 4.967], "angles_deg": [89.7, 85.4, 90.0]}, "gap_eV": {"r²SCAN+rVV10": 5.06, "r²SCAN": 5.07, "PBEsol": 4.48, "LDA": 4.44}}, "non-polar orthorhombic (Pbcn)": {"search": "PET-MAD relaxed 2 starts, of which 0 kept this phase, and r²SCAN+rVV10 refined 1.", "not_found": "In r²SCAN+rVV10 it relaxed to a structure nearer to the tetragonal phase. It ended 0.31 Å rms from the pure tetragonal phase, with 0 atoms over 0.7 Å from its sites, and 22% of the way to the Pbcn phase. That end lies at -7.9 meV per formula unit from the polar phase."}, "best-oriented polar": {"search": "PET-MAD relaxed 26 starts, of which 26 kept this phase, and r²SCAN+rVV10 refined 4.", "r²SCAN+rVV10": {"a_b_c_A": [5.323, 5.037, 4.964], "angles_deg": [90.7, 89.8, 90.0], "volume_per_cation_site_A3": 33.27, "by_element": {"Si": {"coordination": 5.3, "bond_A": 1.801, "bader_charge_e": 3.3}, "Hf": {"coordination": 6.3, "bond_A": 2.116, "bader_charge_e": 2.73}, "O": {"coordination": 3.1, "bond_A": 2.08, "bader_charge_e": -1.38}}, "mean_stress_in_the_plane_GPa": 2.1}, "r²SCAN": {"a_b_c_A": [5.351, 5.047, 4.979], "angles_deg": [90.6, 89.8, 90.0]}, "PBEsol": {"a_b_c_A": [5.317, 5.038, 4.963], "angles_deg": [90.7, 89.8, 90.0]}, "LDA": {"a_b_c_A": [5.259, 4.998, 4.919], "angles_deg": [90.8, 89.9, 90.0]}, "gap_eV": {"r²SCAN+rVV10": 4.94, "r²SCAN": 4.98, "PBEsol": 4.36, "LDA": 4.31}}}, "r²SCAN+rVV10_structure_of_the_polar_phase": {"cell_A": [[10.646, 0.0, 0.0], [0.0, 10.075, 0.0], [0.14, -0.077, 9.991]], "fractional_positions": {"Si": "0.0378 0.9873 0.0080; 0.2499 0.4999 0.2654", "Hf": "0.0174 0.0097 0.4979; 0.9858 0.2242 0.2312; 0.9793 0.2369 0.7497; 0.0240 0.4949 0.0050; 0.0082 0.5054 0.4967; 0.9823 0.7449 0.2596; 0.9860 0.7481 0.7579; 0.2392 0.0061 0.2479; 0.2241 0.0066 0.7584; 0.2583 0.2644 0.0207; 0.2611 0.2456 0.4966; 0.2312 0.5087 0.7423; 0.2684 0.7340 0.0065; 0.2566 0.7414 0.4957; 0.5058 0.0082 0.0008; 0.5095 0.0098 0.4975; 0.4937 0.2495 0.2516; 0.4726 0.2459 0.7509; 0.5232 0.5118 0.9930; 0.5193 0.5018 0.5022; 0.4906 0.7437 0.2505; 0.4764 0.7429 0.7433; 0.7337 0.0044 0.2433; 0.7230 0.0112 0.7454; 0.7608 0.2479 0.9944; 0.7687 0.2411 0.4925; 0.7427 0.5054 0.2464; 0.7393 0.5135 0.7465; 0.7684 0.7562 0.9979; 0.7626 0.7484 0.5043", "O": "0.1437 0.1106 0.1062; 0.1141 0.1452 0.3678; 0.1368 0.1427 0.6267; 0.0655 0.0997 0.8740; 0.0900 0.3546 0.1309; 0.1828 0.4161 0.3933; 0.0737 0.3980 0.6533; 0.1745 0.3908 0.8966; 0.1772 0.5911 0.1462; 0.1007 0.6523 0.3875; 0.1339 0.6444 0.6329; 0.1115 0.6419 0.8915; 0.0693 0.8915 0.1574; 0.1762 0.9060 0.4156; 0.0660 0.9042 0.6658; 0.1741 0.9020 0.9334; 0.3907 0.1270 0.1271; 0.3607 0.1084 0.3746; 0.3817 0.1097 0.6246; 0.3332 0.1264 0.8777; 0.3267 0.3770 0.1849; 0.4307 0.3414 0.4259; 0.3204 0.3515 0.6619; 0.4251 0.3510 0.9284; 0.4174 0.6347 0.1036; 0.3463 0.6026 0.3487; 0.3840 0.6112 0.6084; 0.3584 0.6081 0.8647; 0.3230 0.8479 0.1719; 0.4242 0.8398 0.4247; 0.3101 0.8437 0.6730; 0.4203 0.8512 0.9150; 0.6435 0.1404 0.1197; 0.6114 0.1393 0.3688; 0.6328 0.1456 0.6179; 0.5874 0.1371 0.8706; 0.5795 0.4052 0.1658; 0.6785 0.4001 0.4160; 0.5682 0.4094 0.6774; 0.6823 0.4083 0.9153; 0.6584 0.6377 0.1194; 0.6067 0.6351 0.3707; 0.6370 0.6404 0.6206; 0.6097 0.6498 0.8687; 0.5679 0.9075 0.1705; 0.6745 0.9051 0.4199; 0.5629 0.9058 0.6686; 0.6764 0.9132 0.9257; 0.9086 0.0871 0.0948; 0.8618 0.1057 0.3591; 0.8855 0.1091 0.6120; 0.8279 0.1391 0.8470; 0.8302 0.3385 0.1653; 0.9318 0.3450 0.4045; 0.8230 0.3530 0.6567; 0.9254 0.3556 0.9102; 0.9099 0.6009 0.1331; 0.8540 0.6114 0.3790; 0.8898 0.6141 0.6267; 0.8596 0.6221 0.8763; 0.8171 0.8362 0.1814; 0.9236 0.8508 0.4266; 0.8158 0.8446 0.6822; 0.9384 0.8680 0.9337"}}, "notes_on_the_results": {"doubts": ["The cell that is listed as the polar phase is strongly distorted, and lies 27% of the way to the tetragonal phase. The other energies count from it.", "In r²SCAN, the polar phase relaxed to a structure nearer to the monoclinic phase. It ended 0.20 Å rms from the pure monoclinic phase, with 0 atoms over 0.7 Å from its sites, and 28% of the way to the Pbcn phase.", "The cell that is listed as tetragonal is so only on average. It has distorted with the cell's own period, and only 30% of the Hf and Zr that could have eight bonds keep them. An undistorted tetragonal phase would lie higher."]}, "run_times": ["one phase's search with PET-MAD, and its r²SCAN+rVV10 relaxations in our DFT code, 5 runs (96 atoms): 229 to 544 s each on 4 vCPUs (AMD EPYC).", "one phase's search with PET-MAD, and its r²SCAN+rVV10 relaxations in our DFT code, 5 runs (96 atoms): 185 to 500 s each on 8 vCPUs (AMD EPYC).", "tighter r²SCAN+rVV10 relaxations of the phases in our DFT code, 6 runs (96 atoms): 96 to 157 s each on 8 vCPUs (AMD EPYC, AMD EPYC 9755, Intel Xeon).", "one phase's r²SCAN+rVV10 relaxations in our DFT code as a clamped film, with starts and steps from PET-MAD, 6 runs (96 atoms): 321 to 668 s each on 8 vCPUs (AMD EPYC).", "r²SCAN+rVV10 single points in our DFT code, with a search for lower electronic states and Bader charges (96 atoms): 2,263 s on 8 vCPUs (Intel Xeon).", "the phases, bands and saddle relaxed again in r²SCAN, in our DFT code, with steps from PET-MAD (96 atoms): 878 s on 8 vCPUs (AMD EPYC).", "tighter r²SCAN relaxations of the phases in our DFT code (96 atoms): 460 s on 8 vCPUs (Intel Xeon).", "r²SCAN single points in our DFT code, with a search for lower electronic states (96 atoms): 425 s on 8 vCPUs (AMD EPYC).", "the phases, bands and saddle relaxed again in PBEsol, in our DFT code, with steps from PET-MAD (96 atoms): 7,194 s on 8 vCPUs (Intel Xeon).", "tighter PBEsol relaxations of the phases in our DFT code (96 atoms): 283 s on 8 vCPUs (Intel Xeon).", "PBEsol single points in our DFT code, with a search for lower electronic states (96 atoms): 278 s on 8 vCPUs (Intel Xeon).", "the phases, bands and saddle relaxed again in LDA, in our DFT code, with steps from PET-MAD (96 atoms): 4,950 s on 8 vCPUs (Intel Xeon).", "tighter LDA relaxations of the phases in our DFT code (96 atoms): 220 s on 8 vCPUs (Intel Xeon).", "LDA single points in our DFT code, with a search for lower electronic states (96 atoms): 223 s on 8 vCPUs (AMD EPYC).", "HSE06 single points in our DFT code, with a search for lower electronic states (96 atoms): 3,608 s on 16 vCPUs (Intel Xeon).", "HSE06 single points in our DFT code, with a search for lower electronic states (96 atoms): 56 s on one H100."]}